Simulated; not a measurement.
{"formula": "Tl6CoCl8", "space_group": "R-3m", "property": "orbital make-up of the electronic states", "method": {"name": "r²SCAN+U+rVV10 (U = 2.3 eV on Co), with Löwdin's projections of the states", "program": "our DFT code", "known_error": "In our tests on eleven compounds of Cr to Ni, VASP's U, which acts on other orbitals than our DFT code's, gave the d states 1 to 9 points more of the valence edge, in one made the lowest empty state another band's, and moved the d states' centre up by up to 0.4 eV and the anion's p down by up to 0.6 in the five where those were compared, while another choice of orbitals often changes a share by 10 to 60% of itself."}, "notes": ["Our DFT code projects the states on free atoms' orbitals, made orthogonal by Löwdin's method, and our own script averages over energy, so counts and shares are approximate.", "A shell's centre is the mean energy of the middle 80% of its filled states, over all its element's atoms, and its marks are the means around their 10% and 90% points. Its count includes its share of the bonds, so a formally empty shell has one too.", "Energies are from the valence-band top, and states are counted down to −12 eV, or −17 for Tl 6s, Tl 6p and Cl 3p. A shell may have gaps between its marks, so its centre is a mean and needn't be a level. Weight in a distant band can pull a mark far out, and the centre too.", "The U lowers the filled states of the shell that it acts on and raises the empty ones, so these figures depend on its size.", "The shares of the highest filled and the lowest empty state are means over any states that are degenerate with them. Those within 0.3 eV can differ, since a flatter band nearby can outweigh that state.", "The rest of the states lies in shells that aren't named, such as most elements' outer s, or in no orbital, as between the atoms. Most metals' empty p shells aren't projected on, so their neighbours' counts and shares take in part of that weight.", "These states are calculated without spin–orbit coupling, which would split Tl 6p.", "The remaining notes are on the crystal's structure and ground state.", "In our tests on five chlorides and bromides, the gap in r²SCAN with a U was up to 1.5 eV too narrow.", "With spin–orbit coupling a gap in r²SCAN+U+rVV10 is usually too narrow, so it needn't be nearer the real one than the gap without.", "r²SCAN+U+rVV10 can choose the wrong magnetic order, or give one to a crystal that really has none.", "With a U, an order of the d orbitals can distort a crystal far more than it really does."], "caution": "The crystal's structure or ground state is in some doubt; see the notes after the results.", "structure": {"cell": {"a": 8.868, "c": 21.561}, "sites": [["Tl", "9d", 0.5, 0, 0.5], ["Tl", "9e", 0.5, 0, 0], ["Co", "3a", 0, 0, 0], ["Cl", "6c", 0, 0, 0.25], ["Cl", "18h", 0.1333, 0.8667, 0.0664]], "relaxed_in": "r²SCAN+U+rVV10 (U = 2.3 eV on Co)", "starting_structure": "a calculated one, made by putting other elements into a structure from the Materials Project or the Crystallography Open Database and relaxing it with the learned potential PET-OMat"}, "values": {"filled_shells": {"Tl 6s": {"electrons_per_atom": 1.9, "centre_eV": -3.56, "lower_mark_eV": -5.1, "upper_mark_eV": -0.6}, "Tl 6p": {"electrons_per_atom": 0.8, "centre_eV": null, "lower_mark_eV": null, "upper_mark_eV": -1.5}, "Co 3d": {"electrons_per_atom": 7.2, "centre_eV": -3.61, "lower_mark_eV": -5.3, "upper_mark_eV": -1.3}, "Cl 3p": {"electrons_per_atom": 5.5, "centre_eV": -2.34, "lower_mark_eV": -4.3, "upper_mark_eV": -0.9}}, "shares_within_0.3_eV_of_the_valence_band_top_percent": {"Cl 3p": 57, "Tl 6s": 35, "Co 3d": 5, "Tl 6p": 1, "the rest": 1}, "shares_within_0.3_eV_of_the_conduction_band_bottom_percent": {"Co 3d": 87, "Tl 6p": 7, "Cl 3p": 3, "the rest": 2}, "shares_of_the_highest_filled_state_percent": {"Cl 3p": 56, "Tl 6s": 35, "Co 3d": 9, "the rest": 1}, "shares_of_the_lowest_empty_state_percent": {"Co 3d": 94, "Cl 3p": 2, "Tl 6p": 2, "the rest": 2}, "other_spins_edge_below_the_valence_band_top_eV": 0.11, "other_spins_edge_above_the_conduction_band_bottom_eV": 0.11, "top_and_bottom_have_opposite_spins": false}, "ground_state": {"method": "r²SCAN+U+rVV10", "program": "our DFT code", "energy_above_hull_meV_per_atom": 66, "magnetic_order": "ferromagnetic", "kind_of_order_is_decided_in_this_method": false}, "notes_on_the_results": {"notes": ["Part of Tl 6p lies far down, among the s bands, which pull its lower mark down to −14.7 eV, and can pull its centre too, which comes out at −4.90 eV, so neither is given as a value.", "The remaining notes are on the crystal's structure and ground state.", "The crystal's structure is within 0.1 Å of space group Fm-3m.", "The crystal's relaxation began in space group Fm-3m with 15 atoms in the primitive cell, and didn't keep that symmetry.", "The magnetic order is undecided, since the lowest states are too close to rank with confidence. The spins lie 8.8 Å or more apart and hardly couple, so they would be paramagnetic at all but the lowest temperatures.", "The gap depends on the order: in r²SCAN+U+rVV10 and on the same k-points, another state, with opposed spins and no net moment, has a gap that is 0.05 eV wider.", "The electrons with a U may settle in several states, and this is the lowest that a search found in this cell."]}, "run_times": {"this_property": ["Our DFT code, r²SCAN+U+rVV10 single point with density of states (15 atoms, 4×4×4 k-mesh, 8×8×8 k-mesh for the density of states, spin-polarised): 57 s on 16 vCPUs (Intel Xeon)."]}}